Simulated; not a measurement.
{"subject": "Diffusion of one Al adatom on Ru(0001) under 1.5% of biaxial compression", "series": ["Adatoms on Ru(0001) under 1.5% of biaxial compression, in which the adatom changes", "Al adatoms on Ru(0001), under strain, in which the biaxial strain changes"], "substrate": "The cell has Ru₆₄ and one adatom, in 10.62 × 10.62 Å at 60°, and is 21.9 Å high. It was cut from the hcp crystal (a = 2.697 Å in r²SCAN+rVV10, and r²SCAN+rVV10's c/a of 1.577), with close-packed rows along x, and its lowest 32 atoms are held. The clean slab was relaxed in each semilocal method, also from one random shake, which found nothing lower by over 0.02 eV. No other reconstruction was tried, whatever the real face does.", "method": {"r²SCAN+rVV10": "Plane-wave PAW in the DFT code, with a cutoff of 450 eV (the middle of a smooth one), 3 × 3 k-points centred on Γ, Gaussian smearing of 0.15 eV extrapolated to zero, and a dipole correction. Sites and saddles were run without spin, unless a test of each found a lower magnetic state. Each site and saddle is converged to 0.03 eV/Å on DFT's own forces, and each saddle's DFT curvature along its path is negative or nearly zero, unless a doubt says otherwise. Forces had an SCF tolerance of 1e-6 eV an atom, which is looser than the default. Each energy had the default, and the program's search for lower electronic states.", "PBEsol": "Converged in the same way at its own lattice constant (-0.2%), with a cutoff of 420 eV. Its points began at r²SCAN+rVV10's, and it had no search of its own for other sites or paths.", "RPBE": "Converged in the same way at its own lattice constant (+1.4%), with a cutoff of 420 eV. Its points began at r²SCAN+rVV10's, and it had no search of its own for other sites or paths.", "search": "The learned potential PET-MAD-S v1.6.0 and then PET-OMAD-S v1.0.0, corrected to this case's 12 r²SCAN+rVV10 points, proposed the structures. From 6 unlike places it found 2 sites and traced 2 paths between sites, and 4 exchanges with one surface atom, of which DFT followed the lowest if it came within about 0.6 eV of the hops. Every energy here is DFT's, but which sites a saddle joins, and the stability of each point in other directions, rest on that corrected potential. An exchange that DFT didn't follow can still end far below the adatom's lowest site.", "left_out": "The energies have no zero-point or thermal part, and no spin–orbit coupling. The cell is neutral, and the surface has no defects but those named."}, "known_errors": ["No measurement on a strained, capped, alloyed or partly covered metal was compared. Against 87 measured barriers on flat faces, mostly of metals, r²SCAN+rVV10's median error is 26% (0.08 eV), more often too high than too low, which misses our mark of 20%. Between cases that share an adatom or a substrate and differ by over 0.1 eV, it has the right order in 169 of 186 pairs, with a mean error of 47% of the mean difference. The measurements have errors too, and those of different laboratories sometimes differ severalfold. On the 67 that all three have, the median errors are 25% in r²SCAN+rVV10, 26% in PBEsol and 19% in RPBE.", "Against 26 measured adsorption energies of metal atoms, nearly all on metals, r²SCAN+rVV10's median error is 26% (0.53 eV; always guessing the measured median gives 15%), and it binds too strongly in 21. That misses our mark of 10%.", "A harder search from other starts, begun on another potential, was made for 24 random cases of this sort. It changed none of 31 barriers by over 0.03 eV, and 2 more had a value in only one of the searches. Rearranged structures are only met by chance, and it met one over 0.1 eV below the usual search's lowest in 1 of those cases. In one its lowest site was 1.6 eV (20%) higher.", "In 15 random cases on flat metals, two more layers with a finer k-mesh and more vacuum changed barriers by a mean of 0.01 eV (2% of their mean size) and at most 0.03 eV, and adsorption energies by a mean of 0.04 eV (1% or less of their mean size) and at most 0.14 eV. In 1 case the larger cell gave no barrier. In one more the two cells' lowest sites were unlike structures, 2.8 eV apart.", "In 11 random cases on flat metals, a wider cell changed barriers by a mean of 0.01 eV (3% of their mean size) and at most 0.07 eV, and adsorption energies by a mean of 0.04 eV (1% of their mean size) and at most 0.11 eV. In one more the two cells' lowest sites were unlike structures, 1.1 eV apart."], "meanings": "An adsorption energy is from the clean slab and the free atom, and is negative where the atom binds. A barrier for hopping is the highest saddle on the lowest route that was found from the adatom's lowest site to a copy of it, less that site's energy. A structure counts as rearranged, and not as a site, if an atom of the slab has left its place, or if the adatom lies over 2 Å below where it would touch the slab from above (by covalent radii).", "doubts": ["Some of these results are doubtful; see the notes after them."], "energies_eV": {"barrier for hopping, in the easiest direction": {"r²SCAN+rVV10": 0.17, "PBEsol": 0.154, "RPBE": 0.145}, "adsorption energy": {"r²SCAN+rVV10": -4.368, "PBEsol": -4.373, "RPBE": -3.622}}, "agreement_between_methods": ["The barrier for hopping spans 0.025 eV among these 3 methods, or 16% of their mean size.", "The adsorption energy spans 0.751 eV among these 3 methods, or 18% of their mean size.", "They agree on the sign of each energy that more than one of them gives."], "rates_per_second": {"about": "At 25, 100, 250 and 400 °C, for crossing one copy of that saddle from the site that its barrier counts from, by transition-state theory with no tunnelling or recrossing. Every method takes r²SCAN+rVV10's prefactors, which treat the adatom alone, on a held slab, as a quantum harmonic oscillator. The prefactors haven't been checked against measurements, and an error of 0.1 eV in a barrier changes a rate 49-fold at 25 °C and 5.6-fold at 400 °C.", "hopping, in the easiest direction": {"prefactor": "3.7e12, 3.7e12, 3.7e12, 3.7e12 (from vibrations of 4.8, 4.8 and 9.5 THz at the site, and 6.3 and 9.4 THz across the saddle)", "note": "The barrier is under 3 kT from 400 °C in r²SCAN+rVV10, PBEsol and RPBE. The motion is then no longer by separate hops, and the rate is only a scale.", "r²SCAN+rVV10": "5.0e9, 1.9e10, 8.5e10, 2.0e11", "PBEsol": "9.3e9, 3.1e10, 1.2e11, 2.6e11", "RPBE": "1.3e10, 4.1e10, 1.5e11, 3.0e11", "fastest_over_slowest": "2.6, 2.2, 1.7, 1.5"}}, "routes_in_r²SCAN+rVV10": {"barrier for hopping, in the easiest direction": "Routes of this height span the whole plane. On the corrected potential one of them has 2 moves, of 1.5 and 1.5 Å, and advances by (2.7, 0.0) Å."}, "sites_and_saddles_in_r²SCAN+rVV10": {"lowest site": {"place": "an hcp hollow (above an atom of the second layer)", "nearest_neighbours_A": "3 Ru at 2.46", "height_over_the_clean_slab's_outermost_atom_A": 1.87, "most_displaced_atom_of_the_slab": "Ru, by 0.09 Å", "adatom's_Bader_charge_e": 1.18, "adatom's_Hirshfeld_moment_muB": 0.0, "change_in_the_work_function_eV": -0.43, "atoms_around_the_adatom_A": "Al 0.00 0.00 0.00; Ru 1.40 -0.81 -1.85; Ru 0.00 1.62 -1.85; Ru -1.41 -0.81 -1.85; Ru 2.66 1.54 -1.87; Ru 0.00 -3.07 -1.87; Ru -2.66 1.54 -1.87; Ru 0.00 0.00 -3.94"}, "saddle of the hop": {"energy_over_the_lowest_site_eV": 0.17, "place": "a bridge", "nearest_neighbours_A": "2 Ru at 2.39, 1 Ru at 2.87", "height_over_the_clean_slab's_outermost_atom_A": 1.93, "most_displaced_atom_of_the_slab": "Ru, by 0.10 Å", "adatom's_Bader_charge_e": 1.1, "adatom's_Hirshfeld_moment_muB": 0.0, "change_in_the_work_function_eV": -0.46, "adatom's_rough_share_of_the_motion_along_the_path": 0.97, "atoms_around_the_adatom_A": "Al 0.00 0.00 0.00; Ru -0.83 1.16 -1.92; Ru 0.59 -1.30 -1.92; Ru 1.86 1.08 -1.89; Ru -2.12 -1.23 -1.90; Ru 0.54 3.38 -1.94; Ru 3.20 -1.22 -1.94; Ru -3.46 1.08 -1.94; Ru -0.80 -3.54 -1.94; Ru -0.80 -0.46 -4.02"}, "other site 1": {"energy_over_the_lowest_site_eV": 0.107, "place": "an fcc hollow (above no atom of the second layer)", "nearest_neighbours_A": "3 Ru at 2.47", "height_over_the_clean_slab's_outermost_atom_A": 1.92, "most_displaced_atom_of_the_slab": "Ru, by 0.07 Å", "adatom's_Bader_charge_e": 1.15, "adatom's_Hirshfeld_moment_muB": 0.0, "change_in_the_work_function_eV": -0.46, "atoms_around_the_adatom_A": "Al 0.00 0.00 0.00; Ru 0.00 -1.60 -1.88; Ru 1.38 0.80 -1.88; Ru -1.38 0.80 -1.88; Ru 0.00 3.07 -1.91; Ru 2.66 -1.53 -1.91; Ru -2.66 -1.53 -1.91"}}, "clean_surface": {"work_function_eV": {"r²SCAN+rVV10": 5.23, "PBEsol": 5.25, "RPBE": 4.91}, "top_layer's_d_band_centre_from_the_Fermi_level_eV": {"r²SCAN+rVV10": {"Ru": -1.63}}}, "free_atom": {"moment_muB": {"r²SCAN+rVV10": 1.0, "PBEsol": 1.0, "RPBE": 1.0}}, "notes_on_the_results": {"doubts": ["For the saddle of the hop and other site 1, the program warned in r²SCAN+rVV10 that it couldn't rule out a lower magnetic state."]}, "run_times": ["r²SCAN+rVV10 relaxation of a bulk metal in the DFT code (2 atoms): 12 s on 8 vCPUs (AMD EPYC).", "r²SCAN+rVV10 relaxation of a clean slab (64 atoms): 849 s on 16 vCPUs (AMD EPYC).", "search for sites and paths on the learned potential PET-MAD-S v1.6.0 (65 atoms): 129 s on 8 vCPUs (Intel Xeon).", "r²SCAN+rVV10 single points that steer the search in the DFT code, 2 runs (65 atoms): 52 to 277 s each on 16 vCPUs (AMD EPYC 9755, Intel Xeon).", "search for sites and paths on the learned potential PET-OMAD-S v1.0.0, corrected to the DFT points so far, 2 runs (65 atoms): 108 to 163 s each on 8 vCPUs (AMD EPYC).", "r²SCAN+rVV10 points that settle a minimum, and its search for lower states, in the DFT code, 2 runs (65 atoms): 1,825 to 3,210 s each on 16 vCPUs (Intel Xeon).", "r²SCAN+rVV10 points that settle a saddle, and its search for lower states, in the DFT code (65 atoms): 1,115 s on 16 vCPUs (AMD EPYC).", "r²SCAN+rVV10 single point of a clean slab, with the search for lower states, in the DFT code (64 atoms): 1,135 s on 16 vCPUs (AMD EPYC).", "r²SCAN+rVV10 states of a free atom in the DFT code (1 atoms): 222 s on 8 vCPUs (AMD EPYC).", "r²SCAN+rVV10 single points for the adatom's vibrations in the DFT code, 2 runs (65 atoms): 313 to 522 s each on 16 vCPUs (Intel Xeon).", "PBEsol relaxation of a bulk metal in the DFT code (2 atoms): 8 s on 8 vCPUs (AMD EPYC).", "PBEsol relaxation of a clean slab, 2 runs (64 atoms): 26 to 295 s each on 16 vCPUs (AMD EPYC).", "PBEsol single point of a clean slab, with the search for lower states, in the DFT code (64 atoms): 287 s on 16 vCPUs (AMD EPYC).", "PBEsol states of a free atom in the DFT code (1 atoms): 65 s on 8 vCPUs (AMD EPYC).", "PBEsol points that settle a minimum, and its search for lower states, in the DFT code, 2 runs (65 atoms): 542 to 636 s each on 16 vCPUs (Intel Xeon).", "PBEsol points that settle a saddle, and its search for lower states, in the DFT code (65 atoms): 477 s on 16 vCPUs (Intel Xeon).", "RPBE relaxation of a bulk metal in the DFT code (2 atoms): 8 s on 8 vCPUs (AMD EPYC).", "RPBE relaxation of a clean slab, 2 runs (64 atoms): 19 to 280 s each on 16 vCPUs (AMD EPYC).", "RPBE single point of a clean slab, with the search for lower states, in the DFT code (64 atoms): 216 s on 16 vCPUs (AMD EPYC).", "RPBE states of a free atom in the DFT code (1 atoms): 41 s on 8 vCPUs (AMD EPYC).", "RPBE points that settle a minimum, and its search for lower states, in the DFT code, 2 runs (65 atoms): 223 to 287 s each on 16 vCPUs (AMD EPYC, Intel Xeon).", "RPBE points that settle a saddle, and its search for lower states, in the DFT code (65 atoms): 330 s on 16 vCPUs (Intel Xeon)."]}